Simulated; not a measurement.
{"property": "hyperfine couplings of a paramagnetic defect, as ESR and ENDOR would see them", "host": "wurtzite GaN", "formula": "GaN", "defect": "As on a site of N next to B on a site of Ga", "symbol": "As_N–B_Ga", "charge": 1, "spin_S": "1/2", "method": "Every coupling is calculated by DFT, and not measured, in the plane-wave PAW program VASP 6.6.1 (a patched build), with the tensors as in Szász, Hornos, Marsman and Gali (Phys. Rev. B 88, 075202). Each is under its method's name: the screened hybrid HSE06; DD-PBE0, an unscreened hybrid with a share of 1/ε∞ = 0.184 of exact exchange (with ε∞ from r²SCAN in our DFT code); the meta-GGA r²SCAN; or the GGA PBEsol. With less exact exchange a trapped carrier tends to spread further. The cell has 156 sites, on r²SCAN's lattice from our DFT code, with the Γ point alone, a cutoff of 405 eV and the PAW files As_GW, B, Ga_d_GW and N. The starting structure and the spin came from an earlier search over sites, shapes and spins, in r²SCAN and HSE06 in our DFT code. HSE06 relaxed it at that spin, aiming at forces under 0.05 eV/Å. Each method was then made self-consistent at that one structure and spin, from HSE06's orbitals. To show the one k-point's error, which is probably smaller in the hybrids, PBEsol was also run on a 2×2×2 Monkhorst–Pack mesh. The contact term includes VASP's perturbative term for the core's polarisation at B and N, which VASP finds with a GGA's potential in every method. It leaves out the frozen core's polarisation at As and Ga. The calculation is scalar-relativistic, with no spin–orbit coupling, and so has no g shift and no orbital term. It has no vibrations either. Nuclear spins, moments and abundances are from EasySpin's table, after Stone (IAEA INDC(NDS)-0658 and 0650).", "lab_check": "For nuclei other than transition-metal guests' own, the method passed its check against 73 measured couplings of 45 centres: HSE06's median error in a coupling's size was 7%, with 65 within 30%. DD-PBE0's was 7%, r²SCAN's 10% and PBEsol's 19%. HSE06's median error in 16 measured quadrupole couplings' sizes was 8%, and 58 of 71 centres had the point group of their source's model. Signs weren't checked, and many of the measured values were read from abstracts or from others' tables. Another 8 measured centres have no finished calculation.", "known_error": "In tests in HSE06 on a few centres, the largest coupling of the atom with the most spin changed by up to 7% in a cell twice as large (5 centres, in SiC, AlN, Si₃N₄ and HfO₂), by up to 3% with a higher cutoff and finer grids (9 centres), and by under 1% when relaxed further (10). In the first two of those tests, weaker couplings changed by up to 11% and 6%. All of those were at the Γ point. For five more centres in smaller cells of InGaZnO₄, In₂O₃ and ZnO, three of them at a mean-value point, the higher cutoff and finer grids changed none by over 4%. In narrower gaps the spin reaches further, and the errors are larger: for Se⁺ in Si, in PBEsol, 512 sites on a mesh changed the nearest Si's coupling by about 20%, and a weaker one by over a factor of two. Each PAW file was tested on a few small radicals or free ions, against all-electron X2C in PySCF in the same functional, with the coupling's operator by our own code. Each isotope below has VASP's error in a for the worst test with s-like spin, and for the worst with pure p or d spin, whose a comes from polarisation alone, where there was such a test. Those errors are percentages of the all-electron HSE06 value, and a positive one lies on the side away from zero. With p or d spin, much of r²SCAN's and PBEsol's difference from HSE06 in a is this error in the core's treatment, so b and the atoms' spins compare the functionals more fairly. The field gradients weren't tested in that way. Quadrupole couplings of B, Zn, Ga, Ge and In may be somewhat off. Searching 61 defects again, with three times the random moves, found a lower state at 7 of their 183 stable charges (4%).", "definitions": "Couplings are for H = S·A·I, with the state's whole spin S, and include the sign of the isotope's magnetic moment. The isotropic part a is the contact term. The axial part b is half of the dipolar principal value of largest size, so an axial tensor has a + 2b along its axis and a − b across it. At g = 2, 28.0 MHz splits a line by 1 mT. Vzz is the electric field gradient's principal value of largest size, and η is |Vxx − Vyy|/|Vzz|. In the methods other than HSE06, b and Vzz are from the principal values whose axes lie nearest to HSE06's. An atom's spin is the net spin, in electrons, of all the space that is nearer to it than to any other atom, so a vacancy's is shared among its neighbours. The parts by angular momentum are those within its PAW sphere, which misses much of a diffuse orbital and can take in some of a neighbour's. Places are in Å from the defect's middle. They and the axes are in the Cartesian frame of the primitive cell below. A small v is a vacancy.", "structure_in_HSE06": {"in_words": "One As lies on a 4-fold site of N, with 1 B at 2.22 Å, 3 Ga at 2.30 to 2.31 Å and 3 N at 2.87 to 2.91 Å. One B lies 0.45 Å from a 4-fold site of Ga, with 3 N at 1.57 Å and 1 As at 2.22 Å. Those two atoms are 2.22 Å apart.", "atoms_as_element_x_y_z_spin": ["As -0.90 -0.52 -0.38 0.38", "B 0.90 0.52 0.38 0.08", "N 0.62 1.91 -0.28 0.09", "N 1.96 -0.42 -0.28 0.09", "N 0.63 0.37 1.93 0.09", "Ga -1.03 -2.71 0.34 0.01", "Ga -2.86 0.46 0.34 0.01", "Ga -1.05 -0.60 -2.69 0.01"]}, "spin_on_all_atoms_by_element": {"HSE06": {"As": 0.38, "B": 0.07, "Ga": 0.07, "N": 0.48}, "DD-PBE0": {"As": 0.36, "B": 0.07, "Ga": 0.07, "N": 0.5}, "r²SCAN": {"As": 0.34, "B": 0.06, "Ga": 0.06, "N": 0.54}, "PBEsol": {"As": 0.29, "B": 0.06, "Ga": 0.08, "N": 0.56}, "PBEsol on the mesh": {"As": 0.3, "B": 0.07, "Ga": 0.09, "N": 0.54}}, "isotopes": {"⁷⁵As": {"I": "3/2", "γ/2π_MHz/T": 7.315, "Q_barn": 0.314, "natural_abundance_percent": 100.0, "tests_on_radicals": {"with s-like spin": {"all_electron_a_in_HSE06_MHz": 1127, "VASP's_error_percent": {"HSE06": 2, "r²SCAN": -3, "PBEsol": 3}}, "with pure p spin": {"all_electron_a_in_HSE06_MHz": -25.0, "VASP's_error_percent": {"HSE06": 43, "r²SCAN": 218, "PBEsol": -30}}, "VASP's_error_in_b_in_HSE06_percent": 1}}, "¹¹B": {"I": "3/2", "γ/2π_MHz/T": 13.663, "Q_barn": 0.04059, "natural_abundance_percent": 80.1, "tests_on_radicals": {"with s-like spin": {"all_electron_a_in_HSE06_MHz": 375, "VASP's_error_percent": {"HSE06": 1, "r²SCAN": 2, "PBEsol": 4}}, "with pure p spin": {"all_electron_a_in_HSE06_MHz": -22.0, "VASP's_error_percent": {"HSE06": 99, "r²SCAN": -81, "PBEsol": 5}}, "VASP's_error_in_b_in_HSE06_percent": 2}}, "⁶⁹Ga": {"I": "3/2", "γ/2π_MHz/T": 10.248, "Q_barn": 0.171, "natural_abundance_percent": 60.108, "tests_on_radicals": {"with s-like spin": {"all_electron_a_in_HSE06_MHz": 1783, "VASP's_error_percent": {"HSE06": -1, "r²SCAN": -3, "PBEsol": 0}}, "with pure p spin": {"all_electron_a_in_HSE06_MHz": -310, "VASP's_error_percent": {"HSE06": 22, "r²SCAN": 31, "PBEsol": 5}}, "VASP's_error_in_b_in_HSE06_percent": -2}}, "¹⁴N": {"I": "1", "γ/2π_MHz/T": 3.078, "Q_barn": 0.02044, "natural_abundance_percent": 99.632, "tests_on_radicals": {"with s-like spin": {"all_electron_a_in_HSE06_MHz": 127, "VASP's_error_percent": {"HSE06": 2, "r²SCAN": 13, "PBEsol": 5}}, "with pure p spin": {"all_electron_a_in_HSE06_MHz": 26.2, "VASP's_error_percent": {"HSE06": 6, "r²SCAN": 67, "PBEsol": 22}}, "VASP's_error_in_b_in_HSE06_percent": 3}}}, "about_the_shells": "No symmetry was imposed on the runs. The approximate point group has those of the crystal's operations that keep the nearby atoms within 0.07 Å (0.2 Å in a flexible network, if its bonds match), and the main spins and their couplings within 15%, in HSE06 or on a mesh if one was run. Spins and tensors are averaged over it, since the supercell and its k-point often have less symmetry than the defect. Where they split like nuclei by more than that, the group found is too low. A shell is the nuclei of one element that lie about as far from the defect's middle and whose principal values match within about 5% of the largest, by symmetry or by chance. Its values are their mean, and its place, neighbours and axis are those of one of them. Only the defect's own atoms, those with the most spin and the most strongly coupled are given, and none that lies nearly as close to the defect's image in the next cell. The values are for one frozen structure, whose spin can be gathered on fewer atoms than ESR finds. A real centre that hops or tunnels between like distortions shows their average, and one on another of the host's sites may differ.", "approximate_point_group": "Cs", "shells": [{"nucleus": "⁷⁵As", "count": 1, "role": "the defect's own and the one with the most spin in HSE06", "place_Å": "-0.90 -0.52 -0.38", "neighbours": "1 B at 2.22 Å and 3 Ga at 2.30 to 2.31 Å", "spin_on_each_atom": {"HSE06": 0.377, "DD-PBE0": 0.36, "r²SCAN": 0.341, "PBEsol": 0.293, "PBEsol on the mesh": 0.305}, "spin_in_its_sphere_in_HSE06": {"s": 0.01, "p": 0.245, "d": 0.001}, "isotropic_a_MHz": {"HSE06": 124, "DD-PBE0": 107, "r²SCAN": 116, "PBEsol": 117, "PBEsol on the mesh": 119}, "axial_b_MHz": {"HSE06": 167, "DD-PBE0": 161, "r²SCAN": 152, "PBEsol": 130, "PBEsol on the mesh": 135}, "principal_values_in_HSE06_MHz": [459, -43.1, -42.8], "axis_of_b_in_HSE06": "0.82 0.47 0.32", "quadrupole_coupling_eQVzz/h_MHz": {"HSE06": 241, "DD-PBE0": 232, "r²SCAN": 212, "PBEsol": 189, "PBEsol on the mesh": 196}, "η_in_HSE06": 0.03}, {"nucleus": "¹¹B", "count": 1, "role": "the defect's own", "place_Å": "0.90 0.52 0.38", "from_the_nearest_atom_with_the_most_spin_Å": 2.22, "neighbours": "3 N at 1.57 Å and 1 As at 2.22 Å", "spin_on_each_atom": {"HSE06": 0.075, "DD-PBE0": 0.073, "r²SCAN": 0.06, "PBEsol": 0.062, "PBEsol on the mesh": 0.066}, "spin_in_its_sphere_in_HSE06": {"s": -0.002, "p": 0.022}, "isotropic_a_MHz": {"HSE06": -18.1, "DD-PBE0": -15.8, "r²SCAN": -17.3, "PBEsol": -7.33, "PBEsol on the mesh": -7.55}, "core's_part_of_a_in_HSE06_MHz": -4.21, "axial_b_MHz": {"HSE06": 5.35, "DD-PBE0": 5.15, "r²SCAN": 4.53, "PBEsol": 4.15, "PBEsol on the mesh": 4.35}, "principal_values_in_HSE06_MHz": [-23.5, -23.5, -7.4], "axis_of_b_in_HSE06": "0.82 0.47 0.31", "quadrupole_coupling_eQVzz/h_MHz": {"HSE06": 2.41, "DD-PBE0": 2.34, "r²SCAN": 2.29, "PBEsol": 2.04, "PBEsol on the mesh": 2.07}, "η_in_HSE06": 0.02}, {"nucleus": "⁶⁹Ga", "count": 1, "place_Å": "-1.05 -0.60 -2.69", "from_the_nearest_atom_with_the_most_spin_Å": 2.31, "neighbours": "3 N at 1.92 to 1.93 Å and 1 As at 2.31 Å", "spin_on_each_atom": {"HSE06": 0.013, "DD-PBE0": 0.013, "r²SCAN": 0.011, "PBEsol": 0.013, "PBEsol on the mesh": 0.013}, "spin_in_its_sphere_in_HSE06": {"s": -0.002, "p": 0.003, "d": 0.005}, "isotropic_a_MHz": {"HSE06": -39.6, "DD-PBE0": -38.1, "r²SCAN": -40.1, "PBEsol": -26.9, "PBEsol on the mesh": -24.4}, "axial_b_MHz": {"HSE06": 4.79, "DD-PBE0": 4.7, "r²SCAN": 4.03, "PBEsol": 3.87, "PBEsol on the mesh": 3.99}, "principal_values_in_HSE06_MHz": [-44.7, -44.2, -30.1], "axis_of_b_in_HSE06": "-0.10 -0.06 0.99", "quadrupole_coupling_eQVzz/h_MHz": {"HSE06": 18.3, "DD-PBE0": 17.7, "r²SCAN": 16.2, "PBEsol": 15.3, "PBEsol on the mesh": 16.0}, "η_in_HSE06": 0.2}, {"nucleus": "⁶⁹Ga", "count": 2, "place_Å": "-2.86 0.46 0.34", "from_the_nearest_atom_with_the_most_spin_Å": 2.31, "neighbours": "3 N at 1.92 to 1.93 Å and 1 As at 2.31 Å", "spin_on_each_atom": {"HSE06": 0.014, "DD-PBE0": 0.014, "r²SCAN": 0.012, "PBEsol": 0.014, "PBEsol on the mesh": 0.014}, "spin_in_its_sphere_in_HSE06": {"s": -0.002, "p": 0.004, "d": 0.005}, "isotropic_a_MHz": {"HSE06": -34.8, "DD-PBE0": -33.1, "r²SCAN": -36.2, "PBEsol": -22.1, "PBEsol on the mesh": -22.4}, "axial_b_MHz": {"HSE06": 4.71, "DD-PBE0": 4.6, "r²SCAN": 4.02, "PBEsol": 3.9, "PBEsol on the mesh": 4.19}, "principal_values_in_HSE06_MHz": [-40.2, -38.9, -25.4], "axis_of_b_in_HSE06": "0.75 -0.53 -0.38", "quadrupole_coupling_eQVzz/h_MHz": {"HSE06": 13.6, "DD-PBE0": 13.0, "r²SCAN": 11.4, "PBEsol": 11.1, "PBEsol on the mesh": 11.6}, "η_in_HSE06": 0.35}, {"nucleus": "⁶⁹Ga", "count": 2, "place_Å": "3.74 0.36 0.25", "from_the_nearest_atom_with_the_most_spin_Å": 4.77, "neighbours": "4 N at 1.93 to 2.01 Å", "spin_on_each_atom": {"HSE06": 0.01, "DD-PBE0": 0.01, "r²SCAN": 0.01, "PBEsol": 0.011, "PBEsol on the mesh": 0.012}, "spin_in_its_sphere_in_HSE06": {"s": 0.001, "p": 0.009, "d": 0.004}, "isotropic_a_MHz": {"HSE06": 12.0, "DD-PBE0": 13.0, "r²SCAN": 12.6, "PBEsol": 21.6, "PBEsol on the mesh": 22.8}, "axial_b_MHz": {"HSE06": 7.25, "DD-PBE0": 7.32, "r²SCAN": 7.23, "PBEsol": 6.97, "PBEsol on the mesh": 7.41}, "principal_values_in_HSE06_MHz": [26.5, 5.01, 4.42], "axis_of_b_in_HSE06": "0.81 0.49 0.33", "quadrupole_coupling_eQVzz/h_MHz": {"HSE06": 18.4, "DD-PBE0": 18.2, "r²SCAN": 17.4, "PBEsol": 16.9, "PBEsol on the mesh": 17.2}, "η_in_HSE06": 0.15}, {"nucleus": "⁶⁹Ga", "count": 1, "place_Å": "-1.05 -0.60 2.73", "from_the_nearest_atom_with_the_most_spin_Å": 3.12, "neighbours": "4 N at 1.95 to 2.10 Å", "spin_on_each_atom": {"HSE06": -0.001, "DD-PBE0": 0.0, "r²SCAN": 0.0, "PBEsol": 0.001, "PBEsol on the mesh": 0.002}, "spin_in_its_sphere_in_HSE06": {"s": -0.001, "p": 0.001, "d": 0.001}, "isotropic_a_MHz": {"HSE06": -20.1, "DD-PBE0": -18.7, "r²SCAN": -18.8, "PBEsol": -12.2, "PBEsol on the mesh": -10.3}, "axial_b_MHz": {"HSE06": 1.62, "DD-PBE0": 1.74, "r²SCAN": 1.53, "PBEsol": 1.92, "PBEsol on the mesh": 2.07}, "principal_values_in_HSE06_MHz": [-22.0, -21.4, -16.9], "axis_of_b_in_HSE06": "0.85 0.49 -0.16", "quadrupole_coupling_eQVzz/h_MHz": {"HSE06": 21.1, "DD-PBE0": 21.1, "r²SCAN": 20.4, "PBEsol": 20.3, "PBEsol on the mesh": 20.4}, "η_in_HSE06": 0.75}, {"nucleus": "¹⁴N", "count": 3, "place_Å": "1.96 -0.42 -0.28", "from_the_nearest_atom_with_the_most_spin_Å": 2.87, "neighbours": "1 B at 1.57 Å and 3 Ga at 2.01 to 2.06 Å", "spin_on_each_atom": {"HSE06": 0.089, "DD-PBE0": 0.088, "r²SCAN": 0.088, "PBEsol": 0.08, "PBEsol on the mesh": 0.082}, "spin_in_its_sphere_in_HSE06": {"s": 0.005, "p": 0.062}, "isotropic_a_MHz": {"HSE06": 11.7, "DD-PBE0": 10.9, "r²SCAN": 13.7, "PBEsol": 8.58, "PBEsol on the mesh": 8.99}, "core's_part_of_a_in_HSE06_MHz": -4.61, "axial_b_MHz": {"HSE06": 4.63, "DD-PBE0": 4.58, "r²SCAN": 4.58, "PBEsol": 4.06, "PBEsol on the mesh": 4.11}, "principal_values_in_HSE06_MHz": [20.9, 7.14, 7.0], "axis_of_b_in_HSE06": "0.96 0.24 0.14", "quadrupole_coupling_eQVzz/h_MHz": {"HSE06": -0.95, "DD-PBE0": -0.94, "r²SCAN": -0.91, "PBEsol": -0.82, "PBEsol on the mesh": -0.82}, "η_in_HSE06": 0.45}, {"nucleus": "¹⁴N", "count": 2, "place_Å": "-2.67 -3.40 -0.41", "from_the_nearest_atom_with_the_most_spin_Å": 3.38, "neighbours": "4 Ga at 1.93 to 1.96 Å", "spin_on_each_atom": {"HSE06": 0.037, "DD-PBE0": 0.037, "r²SCAN": 0.04, "PBEsol": 0.039, "PBEsol on the mesh": 0.038}, "spin_in_its_sphere_in_HSE06": {"s": 0.002, "p": 0.025}, "isotropic_a_MHz": {"HSE06": 4.18, "DD-PBE0": 3.88, "r²SCAN": 4.94, "PBEsol": 3.13, "PBEsol on the mesh": 3.37}, "core's_part_of_a_in_HSE06_MHz": -1.9, "axial_b_MHz": {"HSE06": 1.93, "DD-PBE0": 1.96, "r²SCAN": 2.12, "PBEsol": 1.97, "PBEsol on the mesh": 1.91}, "principal_values_in_HSE06_MHz": [8.04, 2.26, 2.26], "axis_of_b_in_HSE06": "0.61 0.78 0.10", "quadrupole_coupling_eQVzz/h_MHz": {"HSE06": 0.37, "DD-PBE0": 0.37, "r²SCAN": 0.37, "PBEsol": 0.37, "PBEsol on the mesh": 0.34}, "η_in_HSE06": 0.32}], "agreement_between_methods": {"about": "Each is against HSE06. The overlap is 1 − Σ|s − s′|/Σ(|s| + |s′|) over all atoms, and is 1 where their spins are the same. The counts and the mean are over the shells above that have a principal value of 5 MHz or more in HSE06, and the mean is of the changes' sizes, in the principal value whose axis lies nearest to that of HSE06's largest.", "DD-PBE0": {"overlap_of_the_atoms'_spins": 0.98, "shells_with_the_same_sign_of_a": "8 of 8", "same_strongest_shell": true, "mean_change_in_the_largest_principal_value_percent": 5}, "r²SCAN": {"overlap_of_the_atoms'_spins": 0.94, "shells_with_the_same_sign_of_a": "8 of 8", "same_strongest_shell": true, "mean_change_in_the_largest_principal_value_percent": 6}, "PBEsol": {"overlap_of_the_atoms'_spins": 0.88, "shells_with_the_same_sign_of_a": "8 of 8", "same_strongest_shell": true, "mean_change_in_the_largest_principal_value_percent": 29}}, "host_crystal": {"space_group": "P6_3mc", "primitive_cell_Å": ["3.1839 0.0000 0.0000", "-1.5920 2.7574 0.0000", "0.0000 0.0000 5.1846"], "supercell_matrix": [[3, -1, 1], [-2, -3, 2], [1, -2, -2]], "nearest_image_Å": 12.6}, "run_times": ["a rough start in PBEsol or PBEsol+U, an HSE06 relaxation, and the couplings in HSE06 and then in the three other methods, and in PBEsol on a mesh, in VASP (156 atoms): 8,072 s on 32 vCPUs (AMD EPYC)."]}